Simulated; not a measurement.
{"material": "RuGa on 3C-SiC(001)", "family": "contacts to silicon carbide", "design": {"semiconductor": "3C-SiC", "face": "(001)", "contact": "RuGa"}, "name": "RuGa on 3C-SiC(001)", "semiconductor": "3C-SiC", "semiconductor_face": "(001)", "contact": "RuGa", "contact_structure": "relaxed from COD 1523920", "contact_space_group": "Pm-3m", "spin": "none, so any magnetic order is left out", "terminating_element": null, "segregated_element": null, "method": "Periodic cells of alternating semiconductor and contact, each with two interfaces and its own orientation of the contact, which takes the strain. The learned potential PET-MAD chose each cell's endings and arrangement. Our DFT code then relaxed all but the semiconductor's middle in r²SCAN (PAW, 480 eV). A barrier joins r²SCAN's Fermi level to the bulk's HSE06 band edges through the electrostatic potential in that middle, with spin–orbit coupling in the valence edge. It and the interface energy are means of the cell's two interfaces. The interface energy is against the bulk semiconductor and the strained contact, whose strain energy is the learned potential's, at the chemical potentials given, which are in the middle of any range that is left free, and against the pure element for any added atoms. That with no reservoir has each cell at the potentials that favour it least, of those that the two crystals allow. A relaxation has settled once its forces are under 0.12 eV/Å and the next step promises under 0.03 eV, or once they are under 0.35 eV/Å and two steps have gained under 0.03 eV.", "check_against_measurements": {"summary": "This method failed its comparison with measurements on such contacts. Against 8 published barriers of cleanly laid or reacted contacts on bare 6H-SiC, it was 0.39 eV off (root mean square), and 0.18 eV too high on average. Seven more, on oxygen-covered 3C-SiC, were 0.71 eV too low. Over all 15, the difference between two contacts was 0.51 eV off, which is worse than the 0.41 eV of predicting none, and had the right sign in only 12 of 23 pairs that differ by 0.2 eV or more. Most compounds, and interface energies, are unchecked. The calculated gaps are 0.11 to 0.14 eV under the measured ones in Hara's thesis (Kyoto University). So these values are this method's, and aren't known to be a real contact's.", "properties": {}}, "notes": ["with one cell, the barrier is that of the arrangement found, and another search could give a different one", "every interface is clean and at 0 K; the search lets the outer 3 to 4 Å of each crystal mix, which for a reactive metal can take up most or all of the contact, as that may be only 11 Å thick", "the search is short and can miss the lowest arrangement, and the barriers have no image lowering or band bending", "the k-mesh is shifted to leave out the zone's centre, so states at a band's very edge aren't sampled; a negative barrier means that the Fermi level lies in the band, and its size is rough", "VASP supplied the band edges' small steps from the k-mesh to the true extrema, and the spin–orbit shift"], "electron_barrier_eV": 1.45, "hole_barrier_eV": 0.78, "hse06_band_gap_eV": 2.22, "interface_energy_J_per_m2": 1.37, "interface_energy_with_no_reservoir_J_per_m2": 1.95, "values_are": "means over the cells", "cells_without_a_result": 0, "barrier_standard_error_eV": 0.27, "barrier_standard_error_is": "from the 0.27 eV by which such a contact's cells usually scatter", "chemical_potentials_against_the_elements_eV": {"Si": -0.36, "C": -0.36, "Ru": -0.32, "Ga": -0.32}, "cells": [{"contact_face": "(100)", "contact_strains_percent": [2.7, 2.7], "area_angstrom2": 37.9, "formula": "C40Ga16Ru20Si44", "electron_barrier_eV": 1.45, "hole_barrier_eV": 0.78, "interface_energy_J_per_m2": 1.37, "k_mesh": [4, 4, 1], "largest_force_eV_per_angstrom": 0.053, "relaxation_settled": true, "thickest_mixed_layer_angstrom": 0.0, "contact_atoms": 36, "contact_atoms_over_3.6_angstrom_from_the_semiconductors": 20, "structure_from_the_learned_potential": {"lattice_angstrom": [[6.157, 0.0, 0.0], [0.0, 6.157, 0.0], [-1.537, -1.556, 37.118]], "species": ["Ru", "Ru", "Ru", "Ru", "Ga", "Ga", "Ga", "Ga", "Ru", "Ru", "Ru", "Ru", "Si", "Si", "Si", "Si", "C", "C", "C", "C", "Si", "Si", "Si", "Si", "C", "C", "C", "C", "Si", "Si", "Si", "Si", "C", "C", "C", "C", "Si", "Si", "Si", "Si", "C", "C", "C", "C", "Si", "Si", "Si", "Si", "C", "C", "C", "C", "Si", "Si", "Si", "Si", "C", "C", "C", "C", "Si", "Si", "Si", "Si", "C", "C", "C", "C", "Si", "Si", "Si", "Si", "C", "C", "C", "C", "Si", "Si", "Si", "Si", "C", "C", "C", "C", "Si", "Si", "Si", "Si", "C", "C", "C", "C", "Si", "Si", "Si", "Si", "Ru", "Ru", "Ru", "Ru", "Ga", "Ga", "Ga", "Ga", "Ru", "Ru", "Ru", "Ru", "Ga", "Ga", "Ga", "Ga", "Ru", "Ru", "Ru", "Ru", "Ga", "Ga", "Ga", "Ga"], "cartesian_positions_angstrom": [[3.081, 4.623, -15.089], [3.081, 1.544, -15.089], [6.159, 4.623, -15.089], [6.159, 1.544, -15.089], [1.54, 6.162, -13.585], [4.619, 6.162, -13.585], [4.619, 3.083, -13.585], [1.54, 3.083, -13.585], [3.079, 4.622, -12.182], [3.079, 1.544, -12.182], [0.001, 4.622, -12.182], [0.001, 1.544, -12.182], [1.54, 4.624, -10.369], [1.54, 1.545, -10.369], [4.618, 4.624, -10.369], [4.618, 1.545, -10.369], [1.538, 0.005, -9.249], [4.618, 0.005, -9.248], [4.618, 3.084, -9.249], [1.538, 3.084, -9.249], [3.078, 0.004, -8.178], [-0.0, 0.004, -8.177], [3.078, 3.083, -8.178], [-0.0, 3.083, -8.178], [3.078, 4.622, -7.078], [3.078, 1.543, -7.078], [-0.001, 4.622, -7.077], [-0.001, 1.544, -7.077], [1.539, 4.62, -5.994], [4.617, 4.62, -5.994], [1.539, 1.542, -5.994], [4.617, 1.542, -5.994], [1.539, 0.002, -4.896], [1.539, 3.081, -4.896], [4.618, 0.002, -4.896], [4.618, 3.081, -4.896], [3.079, 3.079, -3.81], [3.079, 0.0, -3.81], [6.157, 3.079, -3.81], [6.157, 0.0, -3.81], [3.079, 4.618, -2.721], [3.079, 1.539, -2.721], [6.157, 4.618, -2.721], [6.157, 1.539, -2.721], [4.618, 1.539, -1.633], [4.618, 4.618, -1.633], [1.539, 1.539, -1.633], [1.539, 4.618, -1.633], [4.618, 3.079, -0.544], [4.618, 0.0, -0.544], [1.539, 3.079, -0.544], [1.539, 0.0, -0.544], [0.0, 0.0, 0.544], [0.0, 3.079, 0.544], [3.079, 0.0, 0.544], [3.079, 3.079, 0.544], [0.0, 1.539, 1.633], [0.0, 4.618, 1.633], [3.079, 1.539, 1.633], [3.079, 4.618, 1.633], [1.539, 4.618, 2.721], [1.539, 1.539, 2.721], [4.618, 4.618, 2.721], [4.618, 1.539, 2.721], [1.539, 0.0, 3.81], [1.539, 3.079, 3.81], [4.618, 0.0, 3.81], [4.618, 3.079, 3.81], [3.079, 3.076, 4.903], [3.079, -0.002, 4.903], [6.157, 3.076, 4.903], [6.157, -0.002, 4.903], [3.078, 4.616, 5.988], [6.157, 4.615, 5.989], [3.079, 1.537, 5.99], [6.157, 1.537, 5.989], [1.54, 4.614, 7.088], [1.54, 1.534, 7.088], [4.618, 4.613, 7.087], [4.619, 1.534, 7.088], [1.54, 6.152, 8.171], [4.619, 6.151, 8.171], [1.54, 3.074, 8.171], [4.619, 3.074, 8.171], [0.001, 6.152, 9.272], [3.08, 6.152, 9.272], [3.08, 3.073, 9.271], [6.158, 3.073, 9.271], [3.079, 1.534, 10.342], [6.157, 1.534, 10.342], [3.079, 4.612, 10.342], [6.157, 4.612, 10.342], [4.618, 4.612, 11.462], [1.54, 4.612, 11.462], [4.618, 1.533, 11.462], [1.54, 1.533, 11.462], [4.622, 6.149, 13.274], [1.543, 3.071, 13.274], [1.543, 6.149, 13.274], [4.622, 3.071, 13.274], [0.006, 1.53, 14.678], [3.084, 1.53, 14.678], [0.006, 4.608, 14.678], [3.084, 4.608, 14.678], [4.625, 6.147, 16.182], [1.546, 3.068, 16.182], [4.625, 3.068, 16.182], [1.546, 6.147, 16.182], [0.006, 4.607, 17.638], [0.006, 1.528, 17.638], [3.085, 4.607, 17.638], [3.085, 1.528, 17.638], [4.623, 3.068, 19.105], [4.623, 6.146, 19.105], [1.545, 3.068, 19.105], [1.545, 6.146, 19.105], [0.005, 4.606, 20.572], [0.005, 1.528, 20.572], [3.083, 4.606, 20.572], [3.083, 1.528, 20.572]]}, "structure_relaxed_in_r2scan": {"lattice_angstrom": [[6.157, 0.0, 0.0], [0.0, 6.157, 0.0], [-1.534, -1.546, 37.203]], "species": ["Ru", "Ru", "Ru", "Ru", "Ga", "Ga", "Ga", "Ga", "Ru", "Ru", "Ru", "Ru", "Si", "Si", "Si", "Si", "C", "C", "C", "C", "Si", "Si", "Si", "Si", "C", "C", "C", "C", "Si", "Si", "Si", "Si", "C", "C", "C", "C", "Si", "Si", "Si", "Si", "C", "C", "C", "C", "Si", "Si", "Si", "Si", "C", "C", "C", "C", "Si", "Si", "Si", "Si", "C", "C", "C", "C", "Si", "Si", "Si", "Si", "C", "C", "C", "C", "Si", "Si", "Si", "Si", "C", "C", "C", "C", "Si", "Si", "Si", "Si", "C", "C", "C", "C", "Si", "Si", "Si", "Si", "C", "C", "C", "C", "Si", "Si", "Si", "Si", "Ru", "Ru", "Ru", "Ru", "Ga", "Ga", "Ga", "Ga", "Ru", "Ru", "Ru", "Ru", "Ga", "Ga", "Ga", "Ga", "Ru", "Ru", "Ru", "Ru", "Ga", "Ga", "Ga", "Ga"], "cartesian_positions_angstrom": [[3.079, 4.619, -15.148], [3.079, 1.54, -15.148], [6.158, 4.619, -15.148], [6.158, 1.54, -15.148], [1.54, 6.158, -13.62], [4.618, 6.158, -13.62], [4.618, 3.079, -13.62], [1.54, 3.079, -13.62], [3.079, 4.618, -12.224], [3.079, 1.54, -12.224], [0.0, 4.618, -12.224], [0.0, 1.54, -12.224], [1.539, 4.618, -10.384], [1.539, 1.539, -10.383], [4.618, 4.618, -10.384], [4.618, 1.539, -10.383], [1.539, -0.0, -9.266], [4.618, -0.0, -9.266], [4.618, 3.078, -9.265], [1.539, 3.078, -9.266], [3.079, -0.0, -8.176], [0.0, 0.0, -8.176], [3.079, 3.078, -8.176], [0.0, 3.078, -8.176], [3.079, 4.618, -7.083], [3.079, 1.539, -7.082], [-0.0, 4.618, -7.083], [0.0, 1.539, -7.082], [1.539, 4.618, -5.994], [4.618, 4.618, -5.994], [1.539, 1.539, -5.993], [4.618, 1.539, -5.993], [1.539, -0.0, -4.9], [1.539, 3.079, -4.9], [4.618, -0.0, -4.9], [4.618, 3.079, -4.9], [3.079, 3.079, -3.81], [3.079, 0.0, -3.81], [6.157, 3.079, -3.81], [6.157, 0.0, -3.81], [3.079, 4.618, -2.721], [3.079, 1.539, -2.721], [6.157, 4.618, -2.721], [6.157, 1.539, -2.721], [4.618, 1.539, -1.633], [4.618, 4.618, -1.633], [1.539, 1.539, -1.633], [1.539, 4.618, -1.633], [4.618, 3.079, -0.544], [4.618, 0.0, -0.544], [1.539, 3.079, -0.544], [1.539, 0.0, -0.544], [0.0, 0.0, 0.544], [0.0, 3.079, 0.544], [3.079, 0.0, 0.544], [3.079, 3.079, 0.544], [0.0, 1.539, 1.633], [0.0, 4.618, 1.633], [3.079, 1.539, 1.633], [3.079, 4.618, 1.633], [1.539, 4.618, 2.721], [1.539, 1.539, 2.721], [4.618, 4.618, 2.721], [4.618, 1.539, 2.721], [1.539, 0.0, 3.81], [1.539, 3.079, 3.81], [4.618, 0.0, 3.81], [4.618, 3.079, 3.81], [3.079, 3.078, 4.901], [3.079, -0.0, 4.901], [6.157, 3.078, 4.901], [6.157, -0.0, 4.901], [3.078, 4.617, 5.99], [6.158, 4.617, 5.99], [3.078, 1.539, 5.99], [6.158, 1.539, 5.99], [1.539, 4.617, 7.083], [1.539, 1.539, 7.083], [4.618, 4.617, 7.082], [4.618, 1.539, 7.082], [1.539, 6.156, 8.171], [4.618, 6.156, 8.17], [1.539, 3.078, 8.171], [4.618, 3.078, 8.17], [-0.001, 6.156, 9.263], [3.079, 6.156, 9.263], [3.079, 3.078, 9.263], [6.156, 3.078, 9.263], [3.078, 1.538, 10.351], [6.157, 1.538, 10.351], [3.078, 4.617, 10.351], [6.157, 4.617, 10.351], [4.618, 4.616, 11.468], [1.539, 4.616, 11.468], [4.618, 1.538, 11.468], [1.539, 1.538, 11.468], [4.623, 6.155, 13.308], [1.545, 3.076, 13.308], [1.545, 6.155, 13.308], [4.623, 3.076, 13.308], [0.006, 1.536, 14.702], [3.084, 1.536, 14.702], [0.006, 4.614, 14.702], [3.084, 4.614, 14.702], [4.624, 6.152, 16.229], [1.546, 3.073, 16.229], [4.624, 3.073, 16.229], [1.546, 6.152, 16.229], [0.006, 4.612, 17.662], [0.006, 1.534, 17.662], [3.085, 4.612, 17.662], [3.085, 1.534, 17.662], [4.624, 3.073, 19.141], [4.624, 6.152, 19.141], [1.545, 3.073, 19.141], [1.545, 6.152, 19.141], [0.006, 4.612, 20.621], [0.006, 1.534, 20.621], [3.084, 4.612, 20.621], [3.084, 1.533, 20.621]]}}], "notes_on_the_results": {"notes": ["the search could add or remove atoms at the chemical potentials given, as if from a reservoir, and the interface energy includes what that gained; had the two crystals been their only source, with pure elements left over, the same cells would give 1.95 J/m², or less if those elements reacted in turn"]}, "run_times": ["structure search with the learned potential PET-MAD, 2 runs (120 to 142 atoms): 625 to 1,071 s each on 16 vCPUs (AMD EPYC).", "r²SCAN relaxation in our DFT code (120 atoms): 104 s on 16 vCPUs (AMD EPYC).", "r²SCAN single point in our DFT code (120 atoms): 236 s on 16 vCPUs (AMD EPYC)."]}